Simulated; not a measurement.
{"formula": "W2MoSe6", "space_group": "P-6m2", "property": "point defect", "of": {"defect": "Nb on Mo's site"}, "method": {"name": "DD-RSH-CAM supercell at one k-point, with the atoms held where r²SCAN+rVV10 left them after a search in PBEsol, and corrected for its size", "program": "VASP 6.6.1, with our DFT code for the band gap and the permittivities, and pydefect 0.10.1 for the correction", "known_error": "Four deep acceptors' levels were 0.4 to 1.2 eV deeper than measured."}, "notes": ["Charges from +1 to −1 were calculated, in a supercell of 81 atoms whose images lie 9.9 Å apart. There, at one mean-value k-point, away from Γ, VASP relaxed nine defect structures with PBEsol, and then, with r²SCAN+rVV10, the best at each charge that the defect held. A relaxation stops, often at its first step in the second functional, once it is predicted to gain under 4 meV more in the first or 8 meV in the second, and that gain is counted. One that runs out of steps may have up to 50 meV left. The size correction (after Kumagai and Oba) uses a static permittivity of 5.6 to 14.7 by axis.", "Where Nb has a partly filled d or f shell, its levels are less sure, since its structures and spins come from semilocal functionals, and a hybrid too can misplace such a shell.", "Each charge's spin was chosen at a k-point that splits degenerate levels, and in PBEsol unless another came close there, so a higher one may be the true one. Only the nearest neighbours are listed, so longer bonds may be left out.", "The remaining notes are on the crystal's structure and ground state.", "The gap in r²SCAN+rVV10 is typically 20 to 30% too narrow, by our tests."], "caution": "Some of these results are doubtful; see the notes after them.", "structure": {"cell": {"a": 3.301, "c": 20.302}, "sites": [["W", "2g", 0, 0, 0.3232], ["Mo", "1c", "1/3", "2/3", 0], ["Se", "2g", 0, 0, 0.0817], ["Se", "2h", "1/3", "2/3", 0.2412], ["Se", "2h", "1/3", "2/3", 0.4052]], "relaxed_in": "r²SCAN+rVV10", "starting_structure": "a calculated one from the Alexandria database"}, "values": {"host_band_gap_eV": 1.55, "stable_charges": [0, -1], "transition_levels": [{"charges": "0/-1", "above_valence_band_eV": null, "below_conduction_band_eV": null}]}, "ground_state": {"method": "r²SCAN+rVV10", "program": "our DFT code", "energy_above_hull_meV_per_atom": 11, "magnetic_order": "none"}, "notes_on_the_results": {"notes": ["VASP then ran DD-RSH-CAM on two of the defect's structures and on the perfect cell, with the atoms held. Those are the states that were stable in r²SCAN or might become so, with any other spin that lay lowest in PBEsol but that neither of the two could hold, and the hybrid hasn't tested any other charge. The valence-band top is the perfect cell's highest level, moved by r²SCAN's step from its k-point to the true top, and the gap of 1.5 eV is DD-RSH-CAM's by our DFT code. These values leave out spin–orbit coupling, which narrows the ground state's gap by 0.08 eV. DD-RSH-CAM's share of exact exchange falls from 100% at short range to 9% at long range, which is the inverse of the crystal's electronic permittivity, and is half way between at 0.4 Å. Where a band edge is made of d levels whose shell isn't full, DD-RSH-CAM's gap can be far too wide: by 1 to 3 eV in the monoxides from MnO to NiO (Liu et al., 2020, J. Phys.: Condens. Matter 32, 015502). In our tests it is 0.7 eV too wide in TiO₂, whose shell is empty, and in LiCoO₂, whose cobalt has no moment, it is 6.5 eV where HSE06 gives 4.2.", "A carrier is widely spread in the hybrid. In so small a cell its exchange with itself and the size correction then make its level too deep, so that isn't settled. In our tests such acceptors came out 0.15 to 0.35 eV deeper than measured.", "As the Fermi level rises through the gap, the defect's charge goes from 0 to −1. (0/−1) isn't settled, and came out 0.33 eV above the valence-band top and 1.22 eV below the conduction-band bottom. No positive state was found to be stable in the gap.", "Counting from the valence-band top, the study from r²SCAN+rVV10's energies, in HSE06's gap of 1.5 eV, has (0/−1) shallow, about 0.11 eV from the valence-band top by a hydrogen-like model.", "At a charge of 0, with one unpaired electron and 73% of the atoms' spin on seven Mo and one Nb, it has 6 Se at 2.57 Å, where Mo had 6 Se at 2.53 Å. At a charge of −1, it has 6 Se at 2.57 Å, where Mo had 6 Se at 2.53 Å.", "At a charge of 0 a carrier has a wide orbital, which in so small a cell gains up to 0.13 eV too much by exchange with itself, so it may be bound that much less.", "The remaining notes are on the crystal's structure and ground state.", "The crystal lies 11 meV per atom above another structure of this formula, one from our own calculations in space group Cmcm."]}, "run_times": {"this_property": ["Our DFT code, r²SCAN DFPT permittivity and Born charges with their ground state (9 atoms, 200 k-points, further k-points of its own for the field's response): 32 s on 16 vCPUs (AMD EPYC).", "Our DFT code, RPA@r²SCAN dielectric matrix at one q-point with its ground state (9 atoms, 9 k-points, 799 empty bands, 150 eV screening cutoff): 41 s on 16 vCPUs (Intel Xeon).", "Our DFT code, DD-RSH-CAM single point (9 atoms, 128 k-points): 56 s on 16 vCPUs (Intel Xeon).", "Our DFT code, DD-RSH-CAM's screened stand-in single point with band energies (9 atoms, 128 k-points, bands at 3 k-points): 97 s on 16 vCPUs (Intel Xeon).", "Our DFT code, r²SCAN single point, 2 runs (9 atoms): 13 s (98 k-points) and 17 s (242 k-points) on 4 vCPUs (AMD EPYC).", "Our DFT code, r²SCAN single point with band energies, 2 runs (9 atoms, 98 k-points): 18 s (bands at 23 k-points) and 23 s (bands at 47 k-points) on 4 vCPUs (AMD EPYC).", "Our DFT code, HSE06 single point with band energies (9 atoms, 128 k-points, bands at 3 k-points): 95 s on 16 vCPUs (Intel Xeon).", "Our DFT code, r²SCAN single point with band energies (9 atoms, 162 k-points, bands at 4 k-points): 18 s on 4 vCPUs (Intel Xeon).", "Our DFT code, r²SCAN DFPT Γ-point phonons, permittivity and Born charges with their ground state (9 atoms, 200 k-points, further k-points of its own for the field's response): 99 s on 16 vCPUs (Intel Xeon).", "pydefect, finite-size charge corrections, 9 runs: 2 to 3 s each on 4 vCPUs, summing to 20 s.", "Its runs, timed or not, include those on the perfect crystal, and the semilocal search for the defect's structures."]}}